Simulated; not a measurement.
{"material": "amorphous B₅₅N₂₃H₂₂ at 2.413 g/cm³", "nominal_atomic_percent": {"B": 55.0, "H": 22.0, "N": 23.0}, "how_its_cells_were_made": "Learned potentials (NEPs) cooled 6 melts of about 118 atoms (starting temperature 3400 to 3900 K) at 7.4 to 130 K/ps, at the stated density. Of several coolings of each, the amorphous one of lowest energy was annealed by the learned potential PET-MAD. The amorphous ones were 6 from NEP89. VASP, in r²SCAN+rVV10 without spin, then relaxed each glass's atoms at 0 K. Springs hindered gas molecules from forming while it was hot. The density is an input. So fast a quench leaves far more dangling bonds than a real film has, and the composition may really crystallise or unmix.", "cell": "Number 2 of 6. One cell's values scatter about the glass's.", "atoms_in_the_cell": {"B": 65, "H": 26, "N": 27}, "structure": {"method": "A learned potential's quench, last relaxed in r²SCAN+rVV10 by our DFT code.", "cubic_cell_side_angstrom": 9.133, "positions_angstrom": {"B": [[5.89, 6.03, 4.92], [8.81, 6.19, 6.68], [8.7, 1.1, 3.28], [4.53, 8.41, 4.16], [8.98, 6.11, 4.7], [6.97, 3.67, 6.48], [3.94, 5.71, 2.74], [7.52, 4.49, 8.89], [0.56, 4.71, 6.91], [2.41, 5.29, 0.1], [1.21, 0.51, 5.17], [1.86, 2.1, 3.31], [8.22, 6.88, 3.32], [1.23, 7.51, 6.96], [6.06, 5.78, 8.64], [7.7, 2.95, 5.09], [8.54, 4.39, 4.63], [2.95, 8.6, 6.41], [7.54, 0.21, 8.27], [6.81, 0.09, 1.99], [6.23, 2.4, 8.57], [1.17, 6.13, 5.93], [2.58, 2.56, 5.46], [8.75, 7.08, 8.27], [3.89, 3.48, 3.56], [2.17, 5.24, 7.03], [5.78, 3.91, 1.66], [2.98, 6.87, 0.69], [5.35, 0.18, 6.99], [3.45, 0.25, 1.64], [3.11, 6.14, 4.11], [8.74, 2.34, 8.62], [3.38, 7.61, 5.04], [7.21, 5.2, 7.29], [6.33, 7.12, 7.75], [1.93, 2.31, 8.66], [7.35, 5.71, 2.42], [4.02, 3.34, 0.08], [6.75, 4.48, 4.92], [7.46, 5.85, 5.68], [1.05, 4.52, 8.59], [4.3, 6.15, 5.38], [7.47, 4.2, 3.3], [4.07, 7.22, 6.75], [6.02, 5.13, 3.55], [4.55, 0.15, 2.79], [3.38, 0.97, 8.39], [5.16, 7.59, 2.32], [8.86, 5.18, 3.14], [6.34, 6.79, 3.32], [8.91, 3.43, 6.1], [6.71, 5.33, 0.95], [3.82, 5.51, 6.91], [7.85, 0.38, 5.1], [8.91, 8.05, 2.17], [6.7, 7.1, 0.33], [3.18, 4.9, 5.48], [0.51, 7.89, 3.75], [5.41, 0.04, 0.27], [0.83, 0.21, 7.96], [6.29, 1.99, 3.41], [8.77, 5.43, 8.23], [2.92, 6.63, 7.91], [4.86, 5.5, 0.61], [1.71, 6.93, 4.5]], "H": [[1.78, 0.6, 0.55], [2.03, 6.05, 1.12], [5.92, 0.72, 6.09], [2.28, 0.38, 1.86], [2.82, 3.2, 1.8], [3.95, 0.44, 3.84], [7.12, 7.6, 3.91], [6.66, 6.91, 5.46], [2.26, 2.63, 6.58], [3.71, 1.39, 6.42], [0.45, 2.45, 1.85], [2.38, 7.81, 1.08], [7.49, 2.74, 1.77], [5.64, 2.08, 6.53], [0.7, 4.99, 2.48], [1.01, 8.21, 2.52], [8.02, 0.57, 6.25], [7.09, 8.62, 4.93], [5.33, 2.45, 4.07], [1.41, 7.7, 0.03], [4.58, 4.85, 7.47], [9.05, 7.37, 1.22], [5.48, 8.65, 4.79], [4.99, 3.48, 7.05], [0.28, 2.35, 6.16], [5.14, 2.03, 1.19]], "N": [[3.66, 4.62, 0.43], [4.23, 6.55, 1.56], [4.81, 4.46, 2.87], [3.42, 3.59, 4.95], [0.81, 7.89, 8.38], [3.85, 0.56, 6.99], [6.86, 3.13, 2.47], [4.06, 0.3, 0.36], [5.28, 2.88, 0.63], [7.53, 7.87, 8.27], [8.17, 0.21, 2.17], [3.3, 2.48, 8.44], [5.82, 2.89, 7.12], [7.54, 3.0, 8.87], [5.34, 7.86, 7.1], [0.09, 0.1, 4.36], [7.51, 1.7, 4.31], [8.72, 0.94, 8.23], [2.97, 2.79, 2.71], [2.08, 1.51, 4.65], [0.83, 3.08, 8.87], [6.08, 8.17, 1.16], [1.89, 0.85, 8.69], [0.58, 2.05, 2.77], [5.82, 0.91, 2.55], [6.2, 0.8, 8.41], [1.45, 8.95, 6.47]]}}, "density": {"method": "It's an input.", "g_per_cm3": 2.41}, "pressure": {"method": "The static pressure at that density, in r²SCAN+rVV10 by our DFT code.", "known_error": "It was within 1.5 GPa of VASP's in 19 films. It depends on the quench, and isn't a prediction of a deposited film's stress.", "caution": "Some of these results are doubtful; see the notes after them.", "gpa": 16.0, "notes_on_the_results": {"caution": ["At this density the quenched network is strongly compressed, so the values below aren't those of a film that is free of stress."]}}, "thermal_conductivity": {"method": "Calculated by the harmonic theory of Allen and Feldman, in r²SCAN+rVV10 without spin, by our plane-wave PAW DFT code. That relaxed the cell's atoms again at its volume, to 0.003 eV/Å, and found its force constants by perturbation theory, at 500 eV and the k-point (¼, ¼, ¼). They were interpolated to 4×4×4 wavevectors, with the long-ranged forces of the Born charges. A mode's diffusivity sums its couplings to the others by the heat flux, and we gave that sum's delta function a Gaussian's standard deviation of 2.3 meV, which is four spacings of the lower half of the modes. The modes have Bose–Einstein statistics, and the structure is frozen at every temperature. Anharmonicity, the long free paths of sound waves, any electrons' heat and a film's interfaces are left out.", "known_error": "It failed its check, and can read far too low. For 17 films of silicon nitride, silicon and carbon at room temperature, it gave a median 0.7 of the measured value, and 0.4 to 1.0 for eight in ten. It told them apart no better than one constant does. Hydrogenated silicon came out at a third of the measured value, and a bulk diamond-like carbon at under a tenth. Three carbon films read 0.8 to 1.5 at room temperature, and 0.4 to 0.9 at 100 K.", "cautions": ["Some of these results are doubtful; see the notes after them."], "at_300_k_w_per_m_k": 1.4, "along_x_y_and_z_at_300_k_w_per_m_k": [1.57, 1.51, 1.12], "by_temperature_w_per_m_k": {"100 K": 0.395, "150 K": 0.692, "200 K": 0.967, "250 K": 1.2, "300 K": 1.4, "400 K": 1.68, "500 K": 1.87, "600 K": 2.0}, "notes_on_the_results": {"cautions": ["In this cell, halving or doubling the Gaussian changes the value at 100 K by 16%."]}}, "dielectric_response": {"method": "Perturbation theory in r²SCAN+rVV10 by our DFT code, on a shifted 2×2×2 mesh, with the ions' part from the harmonic modes at Γ. One soft mode can dominate that part in a cell.", "known_error": "These weren't checked against measurements, and defect levels in a quenched cell's gap can inflate them. In 16 cells the electronic constant was a median 7% above that of a method in VASP, and the static one 11%.", "electronic_dielectric_constant": 6.67, "static_dielectric_constant": 10.1, "mean_born_charges_e": {"B": 0.89, "H": 0.01, "N": -2.15}}, "run_times": ["r²SCAN+rVV10 relaxation, perturbation theory with a field and Allen–Feldman sums in our DFT code (118 atoms): 453 s on 16 vCPUs (AMD EPYC)."]}